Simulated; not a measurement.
{"formula": "AgCuAsO4", "space_group": "I-4", "property": "band gap", "method": {"name": "HSE06, without phonons or spin–orbit coupling", "program": "dft", "known_error": "In our tests on nine magnetic oxides of copper, HSE06's gap was always wider than the measured one, by 1.4 eV on average."}, "notes": ["Whether the gap is direct is judged in the zone of the magnetic cell, which is twice as large as the crystal's primitive cell and folds its bands.", "Excitations within a partly filled d shell can absorb light far below this gap.", "The remaining notes are on the crystal's structure and ground state.", "r²SCAN binds monovalent Cu in oxides too weakly against divalent Cu and the metal, by about 0.1 eV for each Cu atom in our test against measurement. So it makes Cu₂O unstable against CuO and Cu, though the real one is stable.", "r²SCAN can choose the wrong magnetic order, or give one to a crystal that really has none."], "structure": {"cell": {"a": 5.667, "c": 5.89}, "sites": [["Ag", "2a", 0, 0, 0], ["Cu", "2b", 0, 0, 0.5], ["As", "2c", 0, 0.5, 0.25], ["O", "8g", 0.1448, 0.2978, 0.4112]], "relaxed_in": "r²SCAN", "starting_structure": "a calculated one from the Alexandria database"}, "values": {"band_gap_eV": 2.79, "gap_type": "indirect", "least_direct_gap_eV": 2.96, "sizes_of_the_largest_moments_within_atomic_spheres_μB": {"Cu": 0.76}}, "ground_state": {"method": "r²SCAN", "program": "dft", "energy_above_hull_meV_per_atom": 38, "band_gap_eV": 0.87, "magnetic_order": "antiferromagnetic"}, "run_times": {"this_property": ["HSE06 single point with band energies (14 atoms, 48 k-points, bands at 9 k-points, spin-polarised): 97 s on 16 vCPUs (AMD EPYC)."]}}